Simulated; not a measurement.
{"material": "amorphous SiO₂/largely crystalline HfO₂ with an oxide layer of Ta", "family": "dipole layers between amorphous silica and largely crystalline hafnia", "design": {"dopant": "Ta", "codopant": null, "share": 50}, "added_cations_1e14_per_cm2": {"Ta": 7.26}, "method": "Learned potentials made this structure. NEP89 quenched the two films, and PET-MAD relaxed them, and then, with every mass set to 25 u, melted the middle of the stack at 5000 K, held it at 3200 K for 4.5 ps, cooled it to 1400 K in 9 ps and then to 100 K, and relaxed it. r²SCAN at 500 eV (PAW, Γ point, dipole correction) then relaxed it for up to 12 steps, towards 0.12 eV/Å. Atoms tagged 0 stayed where the potentials put them, and those tagged 2 moved as one body. The undoped stacks' and crystalline oxides' values were calculated beforehand in the DFT code, with the same PAW files. A threshold shift is the vacuum step of a blank, which is the same stack with a layer of HfO₂, less this stack's.", "check_against_measurements": "This method missed its check: for six elements, differences between mean shifts were 0.32 V off, where 0.25 was allowed and predicting no change gives 0.44. That supports a large change's direction, and not its size. The other quantities are unchecked.", "limits": "There is no silicon channel, gate metal or fixed charge, and the layer was put at the interface by hand. The potentials have no explicit long-range electrostatics. PET-MAD's energies favour large dipoles more than r²SCAN's do, so it probably exaggerates differences between layers. The slab's free faces can set its gap. The melt's height is fixed by an assumed volume for each oxide, which the added thickness mostly repeats.", "note": "This is one small glass. Its step scatters from glass to glass by 0.6 to 1.2 V, depending on the layer, so only the mean of many is a prediction. A state's shares are as the DFT code divides it among the atoms, and another division would give other shares.", "zero_of_the_shifts": "The blank only adds HfO₂ to HfO₂, which should shift nothing, yet its vacuum step lies 0.26 ± 0.05 V from that of the stack with no layer, for an unknown cause. So the zero of these shifts is unsure by about that much, and those from the blank were mostly more negative than the measured ones. This layer's mean shift is negative from the blank and positive from the stack with no layer, so the calculation doesn't show which way it moves a threshold.", "threshold_shift_of_all_cells_V": {"mean": -0.119, "standard_error": 0.067, "cells": 127, "mean_from_the_stack_with_no_layer": 0.142}, "r2SCAN": {"vacuum_step_hafnia_less_silica_eV": -0.9, "slab_gap_eV": 3.525, "highest_filled_state_shares": {"Si": 0.0, "O": 0.94, "Hf": 0.06, "Ta": 0.0}, "lowest_empty_state_shares": {"Si": 0.04, "O": 0.35, "Hf": 0.01, "Ta": 0.61}, "threshold_shift_V": -0.628, "largest_force_left_eV_per_angstrom": 0.09, "dopants": {"Ta": {"effective_coordination_number": 4.77, "oxygen_bond_angstrom": 1.922, "share_of_its_oxygens_on_Si": 0.45, "share_of_its_oxygens_on_Hf": 0.42}}, "Si_O_Si_bridges": 39, "oxygens_on_one_Si": 18, "O_O_bonds": 0}, "structure_from_the_learned_potentials": {"cell_angstrom": [10.5, 10.5, 30.0], "elements": "Si O O O O O O O O O Si O Si O O Si Si Si O O O O Si O O O O O Si O O Si O O O Si Si O O O O O O O O Si O Si O O Si Si Si O Si Si Si Si O O Si O O Si O O O Si O O Si O O O Hf Hf Hf O O Hf Hf O O O O Hf O O O Hf O O Hf O O O Hf O O Hf Hf Hf O Hf O O O O Hf O Hf O O O Hf Hf O O O O Hf O Hf O Hf O O O O Hf O O O O O O O Hf O O O O Hf Hf O O O O Ta O O Ta O O O O O O O Ta O Ta O O O O Ta Ta O O Ta Ta", "tags": "1011111110001011000010010010010011111100010010001011111110001100110001112112111111112222111212121212212112212222211121222121221212221121112112221111111111111111111111111111", "positions_angstrom": [[2.474, 3.003, 14.16], [1.604, 3.578, 8.722], [8.846, 1.706, 9.793], [0.446, 2.736, 11.137], [1.61, 2.559, 15.424], [8.298, 9.664, 9.904], [5.072, 9.483, 13.488], [3.866, 5.971, 10.874], [5.161, 9.144, 10.719], [5.848, 6.997, 9.085], [1.526, 3.075, 7.189], [8.261, 9.441, 5.458], [9.501, 1.829, 11.26], [1.726, 1.472, 7.124], [7.585, 5.677, 11.975], [9.375, 9.384, 11.099], [8.939, 3.014, 6.104], [4.393, 4.19, 7.131], [9.164, 0.213, 7.581], [5.529, 4.785, 6.073], [2.741, 9.897, 10.245], [5.599, 0.946, 6.287], [9.341, 0.075, 5.963], [9.698, 0.316, 11.851], [7.541, 5.536, 7.642], [2.897, 3.779, 6.526], [5.035, 1.035, 11.757], [0.413, 10.182, 5.702], [8.28, 0.438, 8.902], [7.472, 6.949, 14.198], [4.138, 5.215, 8.364], [7.196, 8.347, 6.09], [6.639, 6.09, 17.424], [9.134, 7.965, 11.942], [0.91, 0.995, 9.474], [2.171, 7.429, 14.928], [1.315, 9.923, 9.492], [7.151, 9.943, 12.406], [1.435, 9.415, 7.942], [3.192, 10.084, 6.053], [8.231, 4.339, 5.401], [2.9, 1.803, 13.132], [5.116, 2.912, 7.827], [6.744, 0.899, 8.616], [8.461, 6.772, 9.751], [7.1, 5.345, 6.083], [7.702, 2.66, 7.128], [7.386, 6.855, 8.586], [3.512, 7.766, 9.069], [7.171, 6.848, 5.402], [1.513, 2.433, 9.918], [4.357, 6.428, 9.374], [3.854, 2.115, 11.829], [8.865, 2.915, 12.272], [4.036, 9.223, 9.562], [8.84, 6.443, 11.272], [5.578, 10.008, 12.026], [1.708, 10.411, 6.685], [7.702, 8.119, 7.62], [9.097, 1.572, 5.312], [0.043, 2.778, 15.93], [9.769, 5.781, 13.747], [4.488, 10.1, 8.282], [6.295, 1.896, 7.425], [0.262, 9.035, 10.3], [1.415, 10.285, 16.009], [5.653, 8.899, 6.108], [4.717, 10.113, 6.673], [10.487, 3.394, 6.615], [2.996, 2.232, 10.474], [6.876, 5.663, 13.452], [10.083, 5.404, 11.302], [4.856, 6.188, 24.687], [1.176, 6.708, 21.095], [7.272, 8.034, 20.53], [6.295, 9.691, 23.161], [10.327, 3.361, 19.306], [4.524, 9.621, 17.759], [10.483, 1.262, 19.216], [5.316, 0.923, 20.287], [3.297, 7.877, 20.676], [5.695, 3.409, 16.712], [8.613, 4.561, 18.949], [6.671, 6.127, 21.105], [2.414, 6.19, 24.636], [1.044, 2.69, 23.156], [10.107, 9.69, 24.687], [5.18, 0.941, 22.87], [3.71, 5.947, 20.602], [2.934, 4.131, 20.486], [2.243, 0.48, 18.224], [10.429, 7.94, 22.873], [8.66, 6.458, 18.094], [5.181, 7.939, 22.874], [6.98, 0.919, 19.188], [10.43, 4.441, 22.871], [8.336, 0.774, 20.606], [2.414, 2.69, 24.629], [4.126, 1.157, 15.637], [8.96, 4.439, 24.264], [6.298, 2.69, 23.166], [7.407, 4.259, 20.583], [10.107, 6.19, 24.687], [5.591, 2.733, 14.925], [6.502, 9.908, 21.131], [5.18, 4.439, 22.873], [2.456, 0.938, 22.674], [8.919, 6.916, 20.109], [1.046, 6.191, 23.161], [2.414, 9.694, 24.634], [3.708, 4.438, 24.262], [7.665, 2.693, 24.643], [7.708, 4.436, 22.68], [6.355, 2.527, 21.137], [0.143, 8.02, 20.001], [2.081, 6.131, 18.034], [7.708, 0.945, 22.68], [1.312, 2.659, 20.977], [7.707, 7.94, 22.679], [4.855, 9.689, 24.685], [3.708, 0.938, 24.259], [9.203, 7.006, 16.26], [6.294, 6.189, 23.163], [3.734, 2.221, 20.15], [3.709, 7.938, 24.263], [7.665, 9.693, 24.634], [8.932, 2.772, 20.707], [2.458, 4.442, 22.675], [3.778, 10.076, 20.551], [8.96, 7.939, 24.263], [10.108, 2.688, 24.684], [10.429, 0.939, 22.869], [3.367, 4.437, 18.271], [4.262, 6.658, 17.488], [4.856, 2.687, 24.688], [1.315, 4.66, 19.484], [1.204, 9.612, 20.992], [2.113, 0.807, 20.332], [7.665, 6.191, 24.636], [1.698, 4.114, 13.156], [0.095, 3.609, 17.308], [2.458, 7.94, 22.679], [1.045, 9.69, 23.159], [8.961, 0.939, 24.264], [0.156, 6.619, 18.355], [10.21, 9.176, 18.165], [5.278, 7.968, 19.679], [1.928, 6.328, 16.091], [9.37, 7.528, 14.553], [2.255, 7.924, 19.006], [9.011, 9.416, 20.59], [5.185, 4.836, 17.799], [8.645, 9.301, 14.552], [6.222, 8.79, 15.997], [6.733, 4.199, 14.144], [9.833, 1.374, 16.404], [3.821, 3.866, 14.505], [4.448, 3.602, 12.053], [2.745, 6.632, 13.602], [3.744, 5.338, 12.649], [5.776, 4.257, 19.406], [10.222, 4.209, 12.859], [6.71, 1.062, 14.786], [9.897, 3.388, 14.599], [3.216, 8.59, 15.464], [7.455, 8.183, 18.445], [3.273, 10.255, 16.448], [6.794, 9.744, 14.442], [5.304, 6.068, 13.196], [0.726, 8.021, 14.472], [5.634, 8.034, 17.72], [0.367, 0.219, 17.528]]}, "structure_after_r2SCAN": {"cell_angstrom": [10.5, 10.5, 30.0], "elements": "Si O O O O O O O O O Si O Si O O Si Si Si O O O O Si O O O O O Si O O Si O O O Si Si O O O O O O O O Si O Si O O Si Si Si O Si Si Si Si O O Si O O Si O O O Si O O Si O O O Hf Hf Hf O O Hf Hf O O O O Hf O O O Hf O O Hf O O O Hf O O Hf Hf Hf O Hf O O O O Hf O Hf O O O Hf Hf O O O O Hf O Hf O Hf O O O O Hf O O O O O O O Hf O O O O Hf Hf O O O O Ta O O Ta O O O O O O O Ta O Ta O O O O Ta Ta O O Ta Ta", "tags": "1011111110001011000010010010010011111100010010001011111110001100110001112112111111112222111212121212212112212222211121222121221212221121112112221111111111111111111111111111", "positions_angstrom": [[2.651, 3.131, 14.09], [1.604, 3.578, 8.722], [8.863, 1.72, 9.793], [0.522, 2.776, 11.125], [1.781, 2.733, 15.364], [8.318, 9.67, 9.892], [5.267, 9.686, 13.47], [3.9, 6.036, 10.869], [5.198, 9.179, 10.726], [5.848, 6.997, 9.085], [1.526, 3.075, 7.189], [8.261, 9.441, 5.458], [9.556, 1.9, 11.245], [1.726, 1.472, 7.124], [7.746, 5.736, 11.977], [9.381, 9.461, 11.113], [8.939, 3.014, 6.104], [4.393, 4.19, 7.131], [9.164, 0.213, 7.581], [5.529, 4.785, 6.073], [2.757, 9.888, 10.256], [5.599, 0.946, 6.287], [9.341, 0.075, 5.963], [9.767, 0.392, 11.836], [7.541, 5.536, 7.642], [2.897, 3.779, 6.526], [5.163, 1.128, 11.636], [0.413, 10.182, 5.702], [8.28, 0.438, 8.902], [7.675, 7.043, 14.217], [4.138, 5.215, 8.364], [7.196, 8.347, 6.09], [7.006, 6.542, 17.454], [9.203, 8.017, 11.935], [0.965, 1.013, 9.48], [2.387, 7.687, 14.886], [1.336, 9.933, 9.493], [7.296, 10.052, 12.281], [1.435, 9.415, 7.942], [3.192, 10.084, 6.053], [8.231, 4.339, 5.401], [3.074, 1.912, 13.095], [5.116, 2.912, 7.827], [6.744, 0.899, 8.616], [8.487, 6.81, 9.728], [7.1, 5.345, 6.083], [7.702, 2.66, 7.128], [7.386, 6.855, 8.586], [3.529, 7.787, 9.044], [7.171, 6.848, 5.402], [1.584, 2.442, 9.917], [4.355, 6.442, 9.356], [4.002, 2.226, 11.769], [8.972, 3.015, 12.262], [4.059, 9.232, 9.576], [8.956, 6.508, 11.228], [5.704, 10.113, 11.956], [1.708, 10.411, 6.685], [7.702, 8.119, 7.62], [9.097, 1.572, 5.312], [0.246, 3.034, 15.91], [9.998, 5.948, 13.646], [4.488, 10.1, 8.282], [6.295, 1.896, 7.425], [0.261, 9.082, 10.299], [1.597, 10.498, 16.129], [5.653, 8.899, 6.108], [4.717, 10.113, 6.673], [10.487, 3.394, 6.615], [3.078, 2.282, 10.447], [7.038, 5.8, 13.442], [10.204, 5.477, 11.214], [5.328, 6.728, 24.707], [1.621, 7.201, 21.118], [7.685, 8.564, 20.545], [6.766, 10.232, 23.181], [10.692, 3.83, 19.293], [4.748, 9.922, 17.681], [10.664, 1.696, 19.292], [5.789, 1.486, 20.371], [3.704, 8.405, 20.667], [5.952, 3.763, 16.708], [9.043, 5.089, 18.949], [7.071, 6.665, 21.117], [2.886, 6.73, 24.656], [1.516, 3.231, 23.175], [10.578, 10.23, 24.707], [5.652, 1.481, 22.889], [4.074, 6.461, 20.509], [3.317, 4.627, 20.466], [2.492, 0.932, 18.249], [10.9, 8.481, 22.893], [9.08, 6.974, 18.094], [5.653, 8.48, 22.894], [7.428, 1.47, 19.24], [10.902, 4.981, 22.891], [8.844, 1.309, 20.605], [2.886, 3.231, 24.649], [4.296, 1.45, 15.604], [9.432, 4.979, 24.284], [6.769, 3.23, 23.186], [7.84, 4.816, 20.596], [10.578, 6.73, 24.707], [5.765, 2.938, 14.983], [6.933, 10.429, 21.152], [5.652, 4.979, 22.893], [2.927, 1.478, 22.694], [9.317, 7.419, 20.144], [1.517, 6.731, 23.181], [2.886, 10.234, 24.654], [4.18, 4.978, 24.282], [8.137, 3.233, 24.663], [8.18, 4.976, 22.7], [6.788, 3.102, 21.171], [0.539, 8.504, 20.074], [2.481, 6.614, 18.085], [8.179, 1.486, 22.7], [1.73, 3.145, 20.955], [8.179, 8.48, 22.699], [5.327, 10.23, 24.705], [4.18, 1.479, 24.279], [9.536, 7.273, 16.184], [6.766, 6.729, 23.183], [4.163, 2.732, 20.172], [4.181, 8.479, 24.283], [8.136, 10.234, 24.654], [9.354, 3.348, 20.762], [2.93, 4.982, 22.695], [4.23, 10.615, 20.542], [9.431, 8.48, 24.283], [10.58, 3.229, 24.704], [10.9, 1.48, 22.889], [3.766, 4.876, 18.312], [4.625, 7.07, 17.502], [5.327, 3.228, 24.708], [1.685, 5.127, 19.44], [1.662, 10.114, 21.01], [2.581, 1.294, 20.336], [8.137, 6.731, 24.656], [1.844, 4.214, 13.08], [0.382, 3.868, 17.279], [2.929, 8.48, 22.699], [1.517, 10.23, 23.179], [9.432, 1.48, 24.284], [0.556, 7.124, 18.383], [10.433, 9.579, 18.255], [5.663, 8.485, 19.693], [2.224, 6.685, 16.142], [9.582, 7.704, 14.437], [2.627, 8.444, 19.019], [9.434, 9.914, 20.658], [5.574, 5.246, 17.79], [8.842, 9.47, 14.383], [6.527, 9.118, 15.974], [6.893, 4.349, 14.132], [10.042, 1.644, 16.414], [3.984, 4.033, 14.428], [4.579, 3.716, 11.982], [2.952, 6.777, 13.627], [3.899, 5.454, 12.665], [6.228, 4.722, 19.383], [10.362, 4.32, 12.804], [6.914, 1.306, 14.713], [10.053, 3.605, 14.585], [3.402, 8.909, 15.346], [7.832, 8.649, 18.448], [3.474, 10.517, 16.418], [7.005, 9.989, 14.364], [5.478, 6.21, 13.135], [0.94, 8.215, 14.357], [5.998, 8.429, 17.744], [0.602, 0.609, 17.625]]}, "run_times": ["melt and quench of 2 cells with the learned potential PET-MAD, 64 runs (172 atoms): 2,169 to 5,211 s each on 4 vCPUs (AMD EPYC, Intel Xeon).", "r²SCAN relaxation, 128 runs (172 atoms): 123 to 933 s each on 16 vCPUs (AMD EPYC, Intel Xeon).", "HSE06 single point, 4 runs (172 atoms): 501 to 856 s each on 16 vCPUs (AMD EPYC, Intel Xeon)."]}